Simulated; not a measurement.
{"formula": "Ca2CuAu4Ge3", "space_group": "P-4m2", "property": "orbital make-up of the electronic states", "method": {"name": "r²SCAN, with Löwdin's projections of the states", "program": "our DFT code", "known_error": "In our tests on 61 crystals, our DFT code and VASP agreed within 0.05 eV on a centre and 1 point on a share nine times in ten, but another choice of orbitals often changes a share by 10 to 60% of itself, and typically moves a centre by 0.1 eV, or by 0.3 for an early metal's d and 0.7 for a metal's p."}, "notes": ["Our DFT code projects the states on free atoms' orbitals, made orthogonal by Löwdin's method, and our own script averages over energy, so counts and shares are approximate.", "A shell's centre is the mean energy of the middle 80% of its filled states, over all its element's atoms, and its marks are the means around their 10% and 90% points. Its count includes its share of the bonds, so a formally empty shell has one too.", "Energies are from the Fermi level, and states are counted down to −12 eV, or −17 for Ge 4s and Ge 4p. A shell may have gaps between its marks, so its centre is a mean and needn't be a level. Weight in a distant band can pull a mark far out, and the centre too.", "Densities of states are of both spins, and are converged to about 5%, except beside narrow peaks and in dips. Those at the Fermi level are averaged over about 0.1 eV, so beside a steep edge they take in its tail.", "The rest of the states lies in shells that aren't named, such as most elements' outer s, or in no orbital, as between the atoms. Most metals' empty p shells aren't projected on, so their neighbours' counts and shares take in part of that weight.", "The empty d shell of Ca is projected on for the shares, and not for the counts.", "The d shell of Ca is wide enough to take in part of the neighbours' states, so its weight at the Fermi level can be too high.", "These states are calculated without spin–orbit coupling, which would split Au 5d."], "structure": {"cell": {"a": 4.386, "c": 10.418}, "sites": [["Ca", "2g", 0, 0.5, 0.2488], ["Cu", "1a", 0, 0, 0], ["Au", "1c", 0.5, 0.5, 0.5], ["Au", "1d", 0, 0, 0.5], ["Au", "2g", 0, 0.5, 0.8742], ["Ge", "1b", 0.5, 0.5, 0], ["Ge", "2g", 0, 0.5, 0.6366]], "relaxed_in": "r²SCAN", "starting_structure": "a calculated one from the Alexandria database"}, "values": {"filled_shells": {"Cu 3d": {"electrons_per_atom": 9.8, "centre_eV": -2.49, "lower_mark_eV": -4.2, "upper_mark_eV": -1.8}, "Au 5d": {"electrons_per_atom": 9.6, "centre_eV": -5.26, "lower_mark_eV": -6.4, "upper_mark_eV": -3.4}, "Ge 4s": {"electrons_per_atom": 1.7, "centre_eV": -8.85, "lower_mark_eV": -10.7, "upper_mark_eV": -2.4}, "Ge 4p": {"electrons_per_atom": 3.4, "centre_eV": -3.4, "lower_mark_eV": -6.6, "upper_mark_eV": -0.5}}, "states_at_the_fermi_level_per_eV_per_atom": 0.33, "mean_states_per_eV_per_atom_in_ranges_from_the_fermi_level": {"−1.5 to 0 eV": 0.42, "−0.3 to 0 eV": 0.36, "0 to 0.3 eV": 0.32, "0 to 1.5 eV": 0.31}, "shares_at_the_fermi_level_percent": {"Ge 4p": 43, "Ca 3d": 17, "Au 5d": 14, "Ge 4s": 5, "Cu 3d": 3, "the rest": 18}, "states_at_the_fermi_level_per_eV_per_atom_of_its_element": {"Ca 3d": 0.28, "Cu 3d": 0.097, "Au 5d": 0.12, "Ge 4s": 0.057, "Ge 4p": 0.48}}, "ground_state": {"method": "r²SCAN", "program": "our DFT code", "energy_above_hull_meV_per_atom": 54, "magnetic_order": "none"}, "notes_on_the_results": {"notes": ["Within 1.5 eV of the Fermi level the density of states, per eV and atom and averaged over about 0.1 eV, is highest (0.52) at the lower end of that range. Within 1.5 eV of the Fermi level it is lowest (0.27) at +1.30 eV."]}, "run_times": {"this_property": ["Our DFT code, r²SCAN single point with density of states, 2 runs (10 atoms, 256 k-points, 1,575-point k-mesh for the density of states): 32 to 36 s each on 16 vCPUs (AMD EPYC).", "Of these, the runs added for the analysis of the shells (methods run: r²SCAN) used 8.5 vCPU-minutes.", "Of these, the runs added for the analysis of the Fermi level (methods run: r²SCAN) used 9.6 vCPU-minutes.", "A calculation may also rest on runs that weren't added for it."]}}